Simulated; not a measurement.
{"formula": "La3Pt4Sb4", "space_group": "Immm", "property": "Mössbauer parameters", "of": {"nucleus": "121Sb"}, "method": {"name": "r²SCAN", "program": "dft", "known_error": "In our tests its isomer shifts missed 16 measured ones by 0.5 mm/s on average, and its quadrupole couplings missed 83 measured ones of various elements, three of them Sb's, by 10% in the median."}, "notes": ["The parameters are for atoms at rest. Velocities are for the γ ray of 37.13 keV. The coupling is eQVzz, for the ground level's tabulated quadrupole moment Q of −543 mb (Stone, IAEA, INDC(NDS)-0833, 2021). A site's number counts its element's sites in the structure's order.", "The isomer shift is against InSb, from the density at the nucleus by a straight line that is fitted to the measured shifts of 16 sites. In our tests that line put InSb itself at +0.47 mm/s, and not at zero. How well it ranks similar crystals hasn't been tested.", "Spin–orbit coupling is left out, which can move the gradients at and beside Pt and Sb. In our tests it moved some heavy elements' by next to nothing, and Bi's in Bi₂Se₃ by over half."], "values": {"sites": {"Sb1": {"isomer_shift_mm_per_s": 1.47, "quadrupole_coupling_mm_per_s": -10.99, "Vzz_1e21_V_per_m2": 25.1, "asymmetry": 0.25, "Vzz_axis": "along c (towards a neighbouring Sb)"}, "Sb2": {"isomer_shift_mm_per_s": 2.17, "quadrupole_coupling_mm_per_s": 2.62, "Vzz_1e21_V_per_m2": -5.97, "asymmetry": 0.24, "Vzz_axis": "along a"}}, "mean_isomer_shift_mm_per_s": 1.82}, "structure": {"cell": {"a": 4.44, "b": 4.661, "c": 26.227}, "sites": [["La", "2a", 0, 0, 0], ["La", "4j", 0.5, 0, 0.3452], ["Pt", "4i", 0, 0, 0.2545], ["Pt", "4j", 0.5, 0, 0.0955], ["Sb", "4i", 0, 0, 0.4453], ["Sb", "4j", 0.5, 0, 0.1951]], "relaxed_in": "r²SCAN", "starting_structure": "a guess, made by putting other elements into a known structure and scaling its cell"}, "ground_state": {"method": "r²SCAN", "program": "dft", "energy_above_hull_meV_per_atom": 77, "magnetic_order": "none"}, "notes_on_the_results": {"notes": ["By Löwdin's projections, Sb1's valence shell holds 1.55 s and 3.63 p electrons, of which the p orbital along the axis of Vzz holds 1.02 electrons, and the two across it 1.31 each on average; Sb2's valence shell holds 1.53 s and 3.55 p electrons, of which the p orbital along the axis of Vzz holds 1.24 electrons, and the two across it 1.15 each on average. These counts move charge from anions to cations, so they compare only between sites with like neighbours, and to about 0.03 electron. In our tests such counts followed large changes of a gradient, but not always those of about 10%. In a few test crystals an s electron was worth about −19 mm/s of shift, and a p electron +1."]}, "run_times": {"this_property": ["r²SCAN single point with electric field gradients, 2 runs (11 atoms): 14 s (675 k-points) and 15 s (432 k-points) on 16 vCPUs (AMD EPYC).", "r²SCAN single point (11 atoms, 432 k-points): 30 s on 16 vCPUs (Intel Xeon).", "Together these used 16 vCPU-minutes."]}}